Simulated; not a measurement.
{"formula": "HfTa4Nb", "space_group": "P-3m1", "property": "relaxed structure and formation energy", "method": {"name": "r²SCAN", "program": "dft", "known_error": "On alloys and other crystals with few anions or none in our tests, it missed measured formation enthalpies by 0.05 eV per atom and volumes by 1.5% on average. Its competing phases and elements may have used any of our builds. Put on one zero, their energies agreed within 0.13 meV per atom in nine of ten, but about one magnetic run in fifty ended in another state."}, "notes": ["A learned potential took the relaxation's first steps, and DFT finished it. No distortion of lower symmetry was looked for, except any that an order of spins or orbitals brings, so the crystal may be unstable against one.", "The values with spin–orbit coupling rest on a further run, with no atom moved. All the others leave it out.", "The hull is built from a list of measured and predicted phases of these elements, in the same method. Most of those were relaxed by a learned potential and then loosely by DFT, which in a few left the potential's cell as it was.", "In our tests the cohesive energies of 22 transition metals missed by 0.4 eV per atom on average, and a compound carries its elements' errors in proportion.", "The states at the Fermi level are averaged over about 0.1 eV.", "A label such as Ta1 counts that element's sites, in the structure's order.", "The formation energy is relative to hcp Hf, bcc Ta and bcc Nb.", "Our list of phases has no other structure of this formula, so none was compared."], "values": {"formation_energy_eV_per_atom": 0.076, "energy_above_hull_meV_per_atom": 83, "cohesive_energy_eV_per_atom": 7.36, "band_gap_eV": 0.0, "states_at_fermi_level_per_eV_per_atom": 1.38, "unenhanced_sommerfeld_coefficient_mJ_per_K2_per_mol_of_atoms": 3.25, "density_g_per_cm3": 14.81, "volume_Å3_per_atom": 18.59, "magnetic_order": "none", "formation_energy_with_spin_orbit_eV_per_atom": 0.075, "band_gap_with_spin_orbit_eV": 0.0, "states_at_fermi_level_with_spin_orbit_per_eV_per_atom": 1.38, "dimensions_of_bonding": 3, "is_polar": false, "nearest_neighbours_Å": {"Ta–Ta": 2.88, "Hf–Nb": 2.89}, "neighbours": {"Hf": "2 Nb at 2.89 Å and 12 Ta (6 at 2.90 and 6 at 3.33 Å)", "Ta1": "8 Ta (5 at 2.88 to 2.90 and 3 at 3.36 Å), 3 Hf at 2.90 Å and 3 Nb at 3.33 Å", "Ta2": "8 Ta (5 at 2.88 to 2.90 and 3 at 3.36 Å), 3 Nb at 2.90 Å and 3 Hf at 3.33 Å", "Nb": "2 Hf at 2.89 Å and 12 Ta (6 at 2.90 and 6 at 3.33 Å)"}, "lowest_mixture_of_other_formulas": [{"formula": "Ta", "space_group": "P-42_1m", "share_of_atoms": 0.556, "formation_energy_eV_per_atom": -0.01, "lies_below_the_elements_reference": true, "structure_is_from": "the Materials Project"}, {"formula": "Ta2Nb3", "space_group": "C2/m", "share_of_atoms": 0.278, "formation_energy_eV_per_atom": -0.005, "structure_is_by_analogy": true}, {"formula": "Hf", "share_of_atoms": 0.167}], "energy_above_that_mixture_meV_per_atom": 83}, "structure": {"cell": {"a": 4.72, "c": 5.783}, "sites": [["Hf", "1a", 0, 0, 0], ["Ta", "2d", "1/3", "2/3", 0.1703], ["Ta", "2d", "1/3", "2/3", 0.6694], ["Nb", "1b", 0, 0, 0.5]], "relaxed_in": "r²SCAN", "before_relaxation": {"source": "a calculated one from the Alexandria database", "space_group": "P-3m1", "cell": {"a": 4.736, "c": 5.812}, "sites": [["Hf", "1a", 0, 0, 0], ["Ta", "2d", "1/3", "2/3", 0.1709], ["Ta", "2d", "1/3", "2/3", 0.6698], ["Nb", "1b", 0, 0, 0.5]]}}, "notes_on_the_results": {"notes": ["No lower state came from starting with parallel or opposed spins."]}, "run_times": {"relaxation_and_ground_state": ["The learned potential PET-MAD, first guess at the structure, which DFT may not use (6 atoms): 9 s on 4 vCPUs (Intel Xeon).", "r²SCAN single point, 17 runs: from 7 s (6 atoms, 288 k-points, light settings) to 19 s (12 atoms, 144 k-points, spin-polarised, light settings) on 4 vCPUs (AMD EPYC), summing to 3.5 min.", "r²SCAN single point, 2 runs (12 atoms, 144 k-points, spin-polarised, light settings): 14 to 15 s each on 16 vCPUs (AMD EPYC).", "r²SCAN relaxation (6 atoms, 448 k-points, 5 steps): 17 s on 4 vCPUs (AMD EPYC).", "r²SCAN single point with band energies (6 atoms, 525 k-points, bands at 231 k-points): 18 s on 4 vCPUs (AMD EPYC).", "r²SCAN single point with density of states (6 atoms, 144 k-points, 1,152-point k-mesh for the density of states): 13 s on 4 vCPUs (AMD EPYC).", "r²SCAN+SOC single point with density of states (6 atoms, 144 k-points, 1,152-point k-mesh for the density of states): 13 s on 16 vCPUs (AMD EPYC).", "Together these used 29 vCPU-minutes."]}}